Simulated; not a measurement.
{"formula": "SiP2", "space_group": "Pbam", "property": "self-trapping of a carrier as a small polaron", "of": {"carrier": "electron"}, "method": {"name": "r²SCAN+rVV10 supercell at one k-point, searched from several distortions in PBEsol, with the carrier's self-interaction avoided by taking its energy from an orbital of the distorted, neutral cell and its forces from a run with a twentieth of it", "program": "VASP 6.6.1, with our DFT code for the permittivities", "known_error": "In 34 cases in oxides and halides, of which only three were free holes, it agreed with measurement on whether a carrier traps itself."}, "notes": ["A starting distortion around a single atom was calculated for Si, and for no other element.", "Only a few of the crystal's bonds and sites were distorted, so a trap elsewhere isn't ruled out.", "The remaining notes are on the crystal's structure and ground state.", "The gap in r²SCAN+rVV10 is typically 20 to 30% too narrow, by our tests."], "values": {"trapping_energy_eV": 0.0}, "structure": {"cell": {"a": 9.917, "b": 14.535, "c": 3.439}, "sites": [["Si", "4g", 0.093, 0.1505, 0], ["Si", "4h", 0.1895, 0.7661, 0.5], ["P", "4g", 0.1709, 0.2959, 0], ["P", "4g", 0.2277, 0.5529, 0], ["P", "4h", 0.0422, 0.8849, 0.5], ["P", "4h", 0.1109, 0.6145, 0.5]], "relaxed_in": "r²SCAN+rVV10", "starting_structure": "a calculated one from the Materials Project"}, "ground_state": {"method": "r²SCAN+rVV10", "program": "our DFT code", "energy_above_hull_meV_per_atom": 23, "magnetic_order": "none"}, "notes_on_the_results": {"notes": ["The supercell has 72 atoms, and its images lie 9.9 Å apart. In that cell, at one mean-value k-point, away from Γ, VASP relaxed two starting distortions with PBEsol, in which none bound the electron, and then the likeliest of them with r²SCAN+rVV10. In r²SCAN+rVV10, at that k-point, the undistorted cell's lowest empty orbital is 76% on P and 24% on Si, counting only what lies within spheres about the atoms, which would miss much of it if it is s-like.", "No self-trapped electron was found. From the likeliest starting structure it spread too far to count as localised in both functionals, even when the forces that it exerts on the atoms were artificially increased. So the trapping energy is given as 0. A large polaron, wider than the cell, isn't ruled out.", "The remaining notes are on the crystal's structure and ground state.", "The crystal lies 23 meV per atom above another structure of this formula, a measured one (COD 8104412) in space group Pa-3, whose strongest bonds, judged by their lengths, form a three-dimensional network."]}, "run_times": {"this_property": ["Our DFT code, r²SCAN single point (24 atoms, 20 k-points): 10 s on 4 vCPUs (AMD EPYC).", "Our DFT code, r²SCAN single point (24 atoms, 84 k-points): 7 s on 16 vCPUs (AMD EPYC).", "Our DFT code, r²SCAN single point with band energies, 2 runs (24 atoms, 20 k-points): 8 s (bands at 24 k-points) and 10 s (bands at 43 k-points) on 16 vCPUs (AMD EPYC).", "Our DFT code, r²SCAN single point with band energies (24 atoms, 20 k-points, bands at 7 k-points): 11 s on 4 vCPUs (AMD EPYC).", "Our DFT code, r²SCAN DFPT Γ-point phonons, permittivity and Born charges with their ground state (24 atoms, 60 k-points, further k-points of its own for the field's response): 89 s on 16 vCPUs (AMD EPYC)."]}}